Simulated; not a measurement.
{"step": "CHNH2* → CNH2* + H*", "face": "Rh(111)", "about": "Part of a network of reactions for the thermal atomic layer deposition of Rh on itself. The slab was cut from the crystal at rev-vdW-DF2's lattice (a = 3.811 Å), and is 6.6 Å thick, with its lowest 50% of atoms held. In rev-vdW-DF2's tests of this slab with Cl, CO and an adatom, a finer k-mesh than the energies' moved an energy of adsorption by up to 0.01 eV (0.6%), a wider cell (where the site was the same) by 0.04 eV (2.1%), and more held layers by 0.06 eV (3.0%), where the percentages are of those energies' mean size. The clean slab has no moment in rev-vdW-DF2, but r²SCAN+rVV10 has a magnetic state that is 3 meV an atom lower, which isn't used.", "method": "Plane-wave PAW DFT in our DFT code. rev-vdW-DF2 made the structures and vibrations, from starts that learned potentials proposed, and r²SCAN+rVV10, optB88-vdW and RPBE are single points on those structures. optB88-vdW is close kin to rev-vdW-DF2, so their agreement shows little, and RPBE has no dispersion, so it binds large fragments too weakly. A star marks what is adsorbed. Each fragment is alone in its cell on a clean face, where a film that grows is crowded and rough. Energies are electronic, with no zero-point energy unless they say so. The slab is Rh64, with its lowest 32 atoms held, in a cell of 1.01 nm² by 22.5 Å, with a dipole correction. Its k-mesh is 2×2 shifted for structures and 3×3 shifted for energies, which are extrapolated from a Gaussian smearing of 0.2 eV. Each energy had a search for lower electronic states. rev-vdW-DF2's also tested for a magnet, and the other methods have spin only where it found one. Wavenumbers are with the slab held still, so by the reduced mass the stretch of a bond to one of its atoms is too low, by up to about half where that atom is much the lighter. Reactants and products are each at their lowest found, and apart, from runs that aren't among those timed here. Atoms count as bonded within 1.22 times the sum of their covalent radii plus 0.1 Å, and hollows of different stacking aren't told apart.", "search": "The learned potential PET-MAD began 18 scans and 40 guesses with the bonds half made, and refined the lowest, which it also tried at 24 other places. Another learned potential climbed from 32 copies of the lowest tops. DFT tried 4 of the lowest paths, and a lower one may exist. Moves between sites and conformers are taken to be faster than the step. One calculator jumped between all these structures, which is the likely cause of any warning on its trajectory's energy.", "known_errors": ["Against 15 barriers of small molecules on Ru, Rh, Ir and NiAl, derived from measurements (three are those of functionals that match molecular beams, one of them RPBE), the mean absolute error was 0.41 eV (46% of the mean size) in rev-vdW-DF2, 0.50 (55%) in r²SCAN+rVV10, 0.35 (39%) in optB88-vdW and 0.16 (18%) in RPBE. On average rev-vdW-DF2 put the 7 from the gas 0.56 eV (77%) too low, the 5 splittings on the surface 0.29 eV (31%) too low and the 3 recombinations 0.28 eV (22%) too high. In rev-vdW-DF2, 29 differences between them of over 0.2 eV (0.87 on average) were 58% off, and 86% had the right sign. So rev-vdW-DF2 missed our pass mark (0.2 eV and 25%, with differences under 50% off and 85% right in sign). RPBE met it. Trends between faces are barely tested. No measured case had a halogen, a precursor or a large ligand, or was on Mo or a silicide.", "A random 162 steps were searched again on PET-MAD alone, about three times as hard and from another seed. In rev-vdW-DF2 its top was over 0.1 eV lower (about 14% of a typical barrier) in 24, and that much higher in 11. Only 10 of the lower ones were converged saddles that lead to the products, and those were at most 0.5 eV lower.", "As a test of the program alone, VASP made r²SCAN+rVV10 single points on the same structures for 1099 steps of smaller fragments without spin. Its barriers differed from our DFT code's by a mean 0.004 eV (0.6% of their mean size), and by at most 0.03."], "outcome": "The top is a saddle that was converged on DFT's forces, with a negative curvature along its mode. DFT relaxations from its two sides gave the structures before and after it. Those could stop at 0.05 eV/Å, so either may be a shelf and no true minimum.", "top_above_the_reactants_eV": {"rev-vdW-DF2": 0.44, "r²SCAN+rVV10": 0.45, "optB88-vdW": 0.49, "RPBE": 0.35, "range": "0.14 eV, 32% of their mean size (0.05 eV without RPBE)"}, "reaction_energy_eV": {"rev-vdW-DF2": -0.47, "r²SCAN+rVV10": -0.52, "optB88-vdW": -0.4, "RPBE": -0.53, "range": "0.13 eV, 27% of their mean size (0.12 eV without RPBE)", "signs": "agree"}, "rates": {"about": "By transition-state theory, at kT/h over the highest in free energy of the top and the two sides, with no tunnelling, diffusion or count of equivalent paths. Where two fragments meet, a constant is per site, and is to be multiplied by both coverages. The adsorbate's atoms vibrate harmonically on a rigid slab, with imaginary modes and those under 50 cm⁻¹ raised to that, which understates the entropy of what is loosely bound.", "°C": [200, 300, 400], "forward": {"rev-vdW-DF2_zero_point_change_to_the_top_eV": -0.14, "rev-vdW-DF2_prefactor_over_the_top_at_300_°C_per_s": "5.6e+13", "log10_rate_constant_per_s": {"rev-vdW-DF2": [10.5, 11.1, 11.6], "r²SCAN+rVV10": [10.4, 11.1, 11.6], "optB88-vdW": [9.9, 10.7, 11.2], "RPBE": [11.4, 11.9, 12.2], "range": [1.5, 1.2, 1.0], "range_without_RPBE": [0.6, 0.4, 0.4]}}, "backward": {"rev-vdW-DF2_zero_point_change_to_the_top_eV": 0.04, "rev-vdW-DF2_prefactor_over_the_top_at_300_°C_per_s": "3.5e+12", "log10_rate_constant_per_s": {"rev-vdW-DF2": [2.5, 4.2, 5.5], "r²SCAN+rVV10": [1.8, 3.7, 5.0], "optB88-vdW": [2.6, 4.3, 5.6], "RPBE": [2.7, 4.4, 5.6], "range": [0.9, 0.7, 0.6], "range_without_RPBE": [0.8, 0.6, 0.6]}}}, "in_rev-vdW-DF2": {"apart": {"CHNH2*": "C to 2 Rh; N to 1 Rh", "CNH2*": "C to 3 Rh", "H*": "H to 3 Rh"}, "along_the_path": {"before": {"eV_against_the_top_on_the_structures_mesh": 0.0, "parting_C1–H2_Å": 1.22, "bonded": "C to 3 Rh; H to 1 Rh"}, "top": {"eV_against_the_top_on_the_structures_mesh": 0.0, "parting_C1–H2_Å": 1.3, "bonded": "C to 3 Rh; H to 1 Rh"}, "after": {"eV_against_the_top_on_the_structures_mesh": -0.95, "parting_C1–H2_Å": 3.15, "bonded": "C to 3 Rh; H to 3 Rh"}}, "at_the_top": {"bonds_to_the_slab_Å": {"C1–Rh(s)": [2.05, 2.07, 2.11], "H2–Rh(s)": [1.69]}, "own_bonds_Å": {"C1–H2": 1.3, "C1–N3": 1.37, "N3–H4": 1.02, "N3–H5": 1.02}, "bader_charge_e": -0.06, "bader_charges_e": {"C1": 0.2, "H2": -0.0, "N3": -1.08, "H4": 0.41, "H5": 0.41}, "work_function_eV": {"clean": 5.43, "with_it": 4.5}, "d_band_centre_of_the_bonded_atoms_when_clean_eV": -1.77, "largest_move_of_a_slab_atom_Å": 0.1, "wavenumbers_cm-1": "87i 109 170 262 295 321 404 567 1038 1151 1257 1562 1860 3414 3539", "structure_Å": "C1 0.00 0.00 1.43; H2 0.00 1.26 1.72; N3 -0.03 -0.48 2.71; H4 -0.25 0.11 3.51; H5 -0.05 -1.49 2.85; Rh(s) -1.39 -0.74 0.09; Rh(s) 1.36 -0.75 0.09; Rh(s) -0.02 1.62 0.07"}}, "run_times": ["a search for a fragment's poses with the learned potential PET-MAD (69 atoms): 146 s on 16 vCPUs (AMD EPYC).", "a search for a step's saddles with the learned potential PET-MAD (69 atoms): 829 s on 16 vCPUs (AMD EPYC).", "rev-vdW-DF2 search for a saddle and its ends in our DFT code, with the learned potential PET-MAD choosing the steps, 2 runs (69 atoms): 432 to 862 s each on 16 vCPUs (AMD EPYC).", "rev-vdW-DF2 relaxation of a slab in our DFT code (64 atoms): 27 s on 16 vCPUs (AMD EPYC).", "rev-vdW-DF2 single point on a slab in our DFT code, with a search for lower electronic states, 3 runs (64 to 69 atoms): 21 to 317 s each on 16 vCPUs (AMD EPYC).", "r²SCAN+rVV10 single point on a slab in our DFT code, with a search for lower electronic states, 2 runs (64 to 69 atoms): 103 to 176 s each on 16 vCPUs (AMD EPYC).", "optB88-vdW single point on a slab in our DFT code, with a search for lower electronic states, 2 runs (64 to 69 atoms): 43 to 55 s each on 16 vCPUs (AMD EPYC).", "RPBE single point on a slab in our DFT code, with a search for lower electronic states, 2 runs (64 to 69 atoms): 26 to 35 s each on 16 vCPUs (AMD EPYC).", "searches for saddles and their ends with a learned potential, and not DFT (69 atoms): 18 s on one shared H100.", "rev-vdW-DF2 force constants of an adsorbate by finite differences in our DFT code (69 atoms): 512 s on 16 vCPUs (AMD EPYC)."]}